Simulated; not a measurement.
{"film": "amorphous InGaZnO₄ (cooled at 270 K/ps)", "defect": "one added H", "method": "Plane-wave PAW DFT in VASP 6.6.1, with the potentials In_d, Ga_d_GW, Zn, O and H, at 450 eV, in a periodic amorphous cell of about 72 metal atoms, made self-consistent at the one k-point (¼, ¼, ¼). Each run begins with a rough one in PBEsol, which in a charged cell gives a BRMIX warning, as it starts from neutral atoms. Every run is a single point at a structure that r²SCAN relaxed in our DFT code, in a cell that a learned potential had quenched. A defect's structure is a minimum from a search about one site. It needn't be the lowest there, nor its charge the stable one. The cell has one defect for about 100 O, and a uniform background cancels any charge. Its O are matched to the perfect film's by the least movement, which also names any vacant site, and a distance from the defect is from the nearest of that site and its H. r²SCAN and LAK are meta-GGAs, and HSE06 is a screened hybrid. A quadrupole coupling, as NMR sees it, is C_Q = eQV_zz/h, where V_zz is the largest principal value in size of the electric field gradient at the nucleus, with the atoms at rest and no spin. η is that tensor's asymmetry, from 0 to 1, and near 1 the sign of C_Q means little. Q is 2.85783 for ²H, −25.58 for ¹⁷O, 772 for ¹¹⁵In, 107 for ⁷¹Ga and 122 for ⁶⁷Zn, in mb (Pyykkö, Mol. Phys. 116, 1328, 2018), the last good to 8%. The cores are frozen, so their polarisation is left out. The atoms described are any H, any hydroxyl's O, the nearest metal to any H on metal and, where electrons are trapped, the nearby metal or pair of metals whose spheres gain most s electrons in r²SCAN. Beside an H, those must also match the metals that hold the electrons in our DFT code. If that leaves no O or no metal, the most changed one is added, which is that within 4 Å whose 1s level the defect moves most, up or down. In, Ga and Zn count as bonded to O within 2.65, 2.35 and 2.5 Å, and to H within 2.45, 2.2 and 2.25, and H to O within 1.3.", "film's_making": "The film is modelled by 8 cubic, periodic and stoichiometric cells of 168 atoms, with no surface and no hydrogen of their own. A learned potential cooled each from a melt, at 270 K/ps from 1,900 to 700 K, at no pressure. r²SCAN relaxed the cells to zero pressure, though a cube keeps a shear stress of about 1 GPa, and aged them: it put a vacancy (neutral, and +2) or a proton at each O, or a hydride beside each metal atom, relaxed, undid that and relaxed again, and kept any form that was over 0.04 eV lower with no O–O or metal–metal bond. A wider search can still find lower ones. A sputtered or ALD film isn't made so, and its structure may differ.", "known_errors": "Against PySCF's r²SCAN with all electrons in 11 small molecules, the gradients at In, Ga and Zn were on average 10 to 12% too small with the usual potentials, and 2 to 4% with semicore ones, which free the next s and p shells. With either they were about 4% too small at O, and 3% too large at H. In four cells of amorphous InGaZnO₄, semicore potentials raised In's by 10%, Ga's by 9% and Zn's by 4%. No value here is corrected for that. In five defects' cells with the usual potentials, a cutoff of 600 eV or four k-points moved an element's in r²SCAN by under 1% on average. No larger cell was tried, and no second code has repeated a film.", "lab_check": "Against seven measured couplings of Zn, Ga and O in crystalline oxides and hydroxides, r²SCAN's median miss was 20%, which misses our bar of 15%, LAK's 20% and HSE06's 18%. r²SCAN's were 20 to 26% too small at three Ga, 43% at the one Zn, and up to 17% too large at three O. With semicore potentials, which we tried afterwards, its median miss was 18%. We found none at In or H, or in a film.", "series": "Quadrupole couplings: added H atoms in amorphous InGaZnO₄ (cooled at 270 K/ps)", "cell": {"name": "cell 6, site 136", "atoms_with_no_defect": "In24 Ga24 Zn24 O96", "side_Å": 12.91, "film's_density_g/cm³": 5.75}, "charge": "+1", "hydrogen_is": "a hydroxyl", "atoms_within_4_Å_of_the_defect_or_described_below,_by_their_numbers_in_this_cell,_xyz_in_Å": "H 168: 0.00 0.00 0.00; O 155: 0.38 0.86 0.30; O 136: -1.10 -1.15 -0.67; Ga 37: -1.15 1.85 0.90; Zn 50: 0.36 1.99 -1.56; Ga 43: -0.54 -0.63 -2.44; O 123: 1.23 -1.17 1.98; In 12: -0.13 -2.66 0.61; In 3: 2.25 0.66 1.43; O 154: -1.50 2.28 -0.83; O 102: 0.92 0.48 -2.71; O 91: 3.00 -0.41 -0.24; Ga 44: -2.96 -0.49 -0.94; O 98: 1.30 -2.82 -0.92; O 117: -2.16 0.24 -2.59; O 86: -2.49 1.23 1.97; O 87: -1.28 -2.38 2.31; O 137: -0.22 2.98 1.97; Ga 45: -0.07 -1.46 3.31; Ga 36: 3.05 -2.20 -0.65; O 84: -3.71 -0.89 0.76; O 122: 2.42 2.81 1.28; In 0: 3.24 0.13 -2.26", "nuclei": [{"nucleus": "²H of atom 168", "is": "a hydroxyl's H", "neighbours_(and_how_many_O_each_metal_has)": "nearest O at 0.989 and 1.73 Å; its O has Ga at 1.92 Å (4 O), Zn at 2.17 Å (4 O), In at 2.19 Å (6 O)", "C_Q_MHz": {"r²SCAN": 0.219, "LAK": 0.217, "HSE06": 0.219}, "η": {"r²SCAN": 0.0, "LAK": 0.01, "HSE06": 0.0}}, {"nucleus": "¹⁷O of atom 155", "is": "a hydroxyl's O", "neighbours_(and_how_many_O_each_metal_has)": "Ga at 1.92 Å (4 O), Zn at 2.17 Å (4 O), In at 2.19 Å (6 O); H at 0.989 Å", "from_the_defect_Å": 0.99, "in_the_perfect_film": "Ga at 1.84 Å (4 O), Zn at 1.97 Å (4 O), In at 2.08 Å (6 O)", "moved_from_there_Å": 0.18, "in_the_perfect_film_in_r²SCAN": {"C_Q_MHz": 4.36, "η": 0.33}, "C_Q_MHz": {"r²SCAN": -4.36, "LAK": -4.68, "HSE06": -4.38}, "η": {"r²SCAN": 0.59, "LAK": 0.54, "HSE06": 0.61}}, {"nucleus": "⁷¹Ga of atom 37", "is": "the most changed metal within 4 Å", "neighbours": "O at 1.81, 1.82, 1.82 and 1.92 Å; nearest metal Zn at 2.89 Å", "from_the_defect_Å": 2.36, "in_the_perfect_film": "O at 1.84, 1.84, 1.85 and 1.85 Å; nearest metal Zn at 2.74 Å", "moved_from_there_Å": 0.2, "in_the_perfect_film_in_r²SCAN": {"C_Q_MHz": 18.9, "η": 0.49}, "C_Q_MHz": {"r²SCAN": 25.6, "LAK": 25.8, "HSE06": 26.5}, "η": {"r²SCAN": 0.48, "LAK": 0.48, "HSE06": 0.49}}], "other_atoms_within_4_Å": {"columns": "the atom (and its neighbours), its distance from the defect in Å, C_Q in MHz in the perfect film in r²SCAN, the same here in r²SCAN, LAK and HSE06, and η here in r²SCAN", "rows": ["O 136 (InGa2) 1.73 5.35 3.89 3.62 4.10 0.17", "Zn 50 (4 O) 2.55 28.4 34.0 34.7 34.4 0.32", "Ga 43 (4 O) 2.58 21.4 19.4 19.4 20.0 0.35", "O 123 (In3Ga) 2.61 -2.46 -2.47 -2.37 -2.51 0.67", "In 12 (6 O) 2.73 190 -216 -215 226 1.00", "In 3 (6 O) 2.74 147 -148 -148 -157 0.83", "O 154 (Ga2Zn) 2.85 -3.94 4.54 4.28 4.67 0.83", "O 102 (InGa2Zn) 2.90 -3.53 -3.01 -2.83 -3.18 0.88", "O 91 (In2Ga) 3.04 6.02 5.12 4.73 5.38 0.59", "Ga 44 (5 O) 3.14 18.3 16.5 16.6 17.1 0.89", "O 98 (InGa2) 3.24 4.72 4.74 4.45 4.94 0.52", "O 117 (Ga3) 3.38 3.86 3.85 3.71 3.96 0.61", "O 86 (InGa2) 3.41 6.08 5.90 5.51 6.13 0.57", "O 87 (In2Ga) 3.56 4.77 4.84 4.48 5.06 0.26", "O 137 (Ga2Zn) 3.58 5.26 5.42 5.11 5.59 0.39", "Ga 45 (4 O) 3.62 21.0 20.3 20.2 21.2 0.59", "Ga 36 (4 O) 3.82 13.6 15.5 15.5 16.2 0.64", "O 84 (InGa2) 3.89 5.27 5.27 4.87 5.50 0.74", "O 122 (In2Zn2) 3.92 4.62 4.73 4.38 5.01 0.73", "In 0 (6 O, was 5 O) 3.96 -253 256 255 270 0.65"]}, "run_times": ["r²SCAN ground state, with core levels and field gradients, in VASP, 2 runs (168 to 169 atoms): 670 to 923 s each on 16 vCPUs (Intel Xeon).", "LAK ground state, with core levels and field gradients, in VASP (169 atoms): 773 s on 16 vCPUs (Intel Xeon).", "HSE06 ground state, with core levels and field gradients, in VASP (169 atoms): 3,439 s on 16 vCPUs (Intel Xeon)."]}